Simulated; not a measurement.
{"formula": "Y2Au2GeSi", "space_group": "P3m1", "property": "band gap", "method": {"name": "HSE06, without phonons or spin–orbit coupling", "program": "dft", "known_error": "In our tests HSE06 closed several narrow gaps, of up to 0.3 eV, and an optical one of 0.75 eV. A zero can also be false where the real crystal has a lower symmetry."}, "values": {"band_gap_eV": 0.0, "band_gap_with_spin_orbit_eV": null}, "structure": {"cell": {"a": 4.344, "c": 7.618}, "sites": [["Y", "1a", 0, 0, 0], ["Y", "1a", 0, 0, 0.499], ["Au", "1b", "1/3", "2/3", 0.2336], ["Au", "1c", "2/3", "1/3", 0.7223], ["Ge", "1b", "1/3", "2/3", 0.7844], ["Si", "1c", "2/3", "1/3", 0.2764]], "relaxed_in": "r²SCAN", "starting_structure": "a calculated one from the Open Quantum Materials Database"}, "ground_state": {"method": "r²SCAN", "program": "dft", "energy_above_hull_meV_per_atom": 9, "band_gap_eV": 0.0, "band_gap_with_spin_orbit_eV": 0.0, "magnetic_order": "none"}, "notes_on_the_results": {"notes": ["HSE06 with spin–orbit coupling wasn't run, since so plain a metal would have no gap with it either."]}, "run_times": {"this_property": ["HSE06 single point with band energies (6 atoms, 144 k-points, bands at 4 k-points): 63 s on 16 vCPUs (AMD EPYC)."]}}